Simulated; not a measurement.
{"formula": "SrGa4Se7", "space_group": "Pmn2_1", "property": "orbital make-up of the electronic states", "method": {"name": "r²SCAN+rVV10, with Löwdin's projections of the states", "program": "our DFT code", "known_error": "In our tests on 61 crystals, our DFT code and VASP agreed within 0.05 eV on a centre and 1 point on a share nine times in ten, but another choice of orbitals often changes a share by 10 to 60% of itself, and typically moves a centre by 0.1 eV, or by 0.3 for an early metal's d and 0.7 for a metal's p."}, "notes": ["Our DFT code projects the states on free atoms' orbitals, made orthogonal by Löwdin's method, and our own script averages over energy, so counts and shares are approximate.", "A shell's centre is the mean energy of the middle 80% of its filled states, over all its element's atoms, and its marks are the means around their 10% and 90% points. Its count includes its share of the bonds, so a formally empty shell has one too.", "Energies are from the valence-band top, and states are counted down to −17 eV. A shell may have gaps between its marks, so its centre is a mean and needn't be a level. Weight in a distant band can pull a mark far out, and the centre too.", "The shares of the highest filled and the lowest empty state are means over any states that are degenerate with them. Those within 0.3 eV can differ, since a flatter band nearby can outweigh that state.", "The rest of the states lies in shells that aren't named, such as most elements' outer s, or in no orbital, as between the atoms. Most metals' empty p shells aren't projected on, so their neighbours' counts and shares take in part of that weight.", "The empty d shell of Sr is projected on for the shares, and not for the counts.", "The d shell of Sr is wide enough to take in part of the neighbours' states, so its weight in the filled states can be too high.", "These states are calculated without spin–orbit coupling, which would split Se 4p.", "The remaining notes are on the crystal's structure and ground state.", "The gap in r²SCAN+rVV10 is typically 20 to 30% too narrow, by our tests."], "structure": {"cell": {"a": 15.416, "b": 6.497, "c": 6.24}, "sites": [["Sr", "2a", 0, 0.1157, 0], ["Ga", "4b", 0.1211, 0.6608, 0.3009], ["Ga", "4b", 0.2507, 0.8232, 0.8141], ["Se", "2a", 0, 0.8528, 0.4351], ["Se", "4b", 0.1129, 0.6973, 0.9189], ["Se", "4b", 0.1122, 0.3107, 0.4128], ["Se", "4b", 0.2421, 0.1853, 0.9201]], "relaxed_in": "r²SCAN+rVV10", "starting_structure": "a calculated one from the Alexandria database"}, "values": {"filled_shells": {"Ga 4s": {"electrons_per_atom": 1.0, "centre_eV": -6.99, "lower_mark_eV": -13.2, "upper_mark_eV": -4.0}, "Ga 4p": {"electrons_per_atom": 1.7, "centre_eV": null, "lower_mark_eV": null, "upper_mark_eV": -1.4}, "Se 4p": {"electrons_per_atom": 4.6, "centre_eV": -2.15, "lower_mark_eV": -5.3, "upper_mark_eV": -0.5}}, "shares_within_0.3_eV_of_the_valence_band_top_percent": {"Se 4p": 91, "Sr 4d": 3, "Ga 4p": 2, "Ga 4s": 1, "the rest": 3}, "shares_within_0.3_eV_of_the_conduction_band_bottom_percent": {"Ga 4s": 32, "Se 4p": 25, "Ga 4p": 15, "Sr 4d": 14, "the rest": 14}, "shares_of_the_highest_filled_state_percent": {"Se 4p": 92, "Sr 4d": 2, "Ga 4p": 2, "the rest": 4}, "shares_of_the_lowest_empty_state_percent": {"Ga 4s": 34, "Se 4p": 24, "Sr 4d": 8, "Ga 4p": 6, "the rest": 28}}, "ground_state": {"method": "r²SCAN+rVV10", "program": "our DFT code", "energy_above_hull_meV_per_atom": 43, "magnetic_order": "none"}, "notes_on_the_results": {"notes": ["Part of Ga 4p lies far down, among the s bands, which pull its lower mark down to −12.8 eV, and can pull its centre too, which comes out at −5.43 eV, so neither is given as a value."]}, "run_times": {"this_property": ["Our DFT code, r²SCAN+rVV10 single point with density of states, 2 runs (24 atoms, 48 k-points, 324-point k-mesh for the density of states): 2.6 to 2.9 min each on 16 vCPUs (AMD EPYC).", "Of these, the runs added for the analysis of the shells (methods run: r²SCAN+rVV10) used 42 vCPU-minutes.", "Of these, the runs added for the analysis of the band edges (methods run: r²SCAN+rVV10) used 47 vCPU-minutes.", "A calculation may also rest on runs that weren't added for it."]}}